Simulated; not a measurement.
{"formula": "Cd3ZnTe4", "space_group": "P-43m", "property": "vacancy", "of": {"defect": "Zn vacancy", "charge": 0}, "method": {"name": "r²SCAN+rVV10 supercell, relaxed in a fixed cell", "program": "dft", "known_error": "In 25 pure metals the vacancy's energy was 0.3 eV from the measured one on average and up to 1.1 eV off, and five vacancies other than O's in compounds with a gap were 0.2 to 1.1 eV too low; no alloy or metallic compound was checked, and of magnetic compounds only two oxides, whose O vacancies were 0.3 and 0.9 eV too high."}, "notes": ["It is in a supercell of 64 atoms that repeats every 12.8 Å.", "In the compound the chemical potential of Zn is at most its element's, and wherever it is lower, the vacancy costs less by as much.", "A hybrid might put the form with bonded anions lowest, since a functional without exact exchange favours holes that are spread out. HSE with 34.5% exact exchange and spin–orbit coupling puts the Te–Te pair of CdTe's Cd vacancy 0.52 eV under the tetrahedral form (Kavanagh et al., arXiv:2103.00984).", "This functional tends to spread holes that may really be localised, with a distortion and a deep level, and no starting structure was made to localise a single one.", "Only the neutral defect was calculated, though in a crystal with a gap a charged one may cost less.", "The values leave out spin–orbit coupling.", "The remaining notes are on the crystal's structure and ground state.", "The gap in r²SCAN+rVV10 is typically 20 to 30% too narrow, by our tests.", "With spin–orbit coupling a gap in r²SCAN+rVV10 is usually too narrow, so it needn't be nearer the real one than the gap without."], "caution": "Some of these results are doubtful; see the notes after them.", "structure": {"cell": {"a": 6.406}, "sites": [["Cd", "3c", 0, 0.5, 0.5], ["Zn", "1a", 0, 0, 0], ["Te", "4e", 0.2393, 0.2393, 0.2393]], "relaxed_in": "r²SCAN+rVV10", "starting_structure": "an ordered model of a disordered alloy, made by putting other elements into a structure from the Materials Project or the Crystallography Open Database and relaxing it with the learned potential PET-OMat"}, "values": {"formation_energy_with_its_atom_put_in_its_element_eV": 2.66, "the_same_with_no_atom_moved_eV": 2.92, "element_as": "hcp Zn (space group P6_3/mmc)", "change_of_net_moment_muB": 0.0}, "ground_state": {"method": "r²SCAN+rVV10", "program": "dft", "energy_above_hull_meV_per_atom": 8, "magnetic_order": "none"}, "notes_on_the_results": {"notes": ["The energy with no atom moved is rough, since it adds the gain by relaxing as found on the relaxation's coarser k-points.", "Relaxing moves the nearest atoms: 4 Te by 0.18 Å inwards.", "The crystal's gap in r²SCAN+rVV10 is 1.29 eV, and the vacancy leaves 2.0 holes in the valence band or near it. Electrons or holes crowd the band of so small a cell, and an estimate of that, 0.06 eV, has been taken off the energy.", "The final run's finer k-points raised the vacancy's energy by 0.09 eV, which is included. A learned potential (PET-OMat) gave DFT its first guess, and found no other low minimum by pushing the atoms around this vacancy. A further starting structure for DFT had a new bond between two of the vacancy's anions. That gave no clearly lower form. Also relaxed: the same site from a starting structure with bonded anions, 0.40 eV higher (its largest move is Te's 0.75 Å and its shortest new contact is Te–Te at 2.84 Å)."]}, "run_times": {"this_property": ["The learned potential PET-OMat, relaxations of a supercell with a vacancy (63 atoms, 1 defect position): 28 s on 16 vCPUs (AMD EPYC).", "r²SCAN+rVV10 relaxation in a fixed cell, 3 runs (4 k-points): from 28 s (64 atoms, 4 steps) to 55 s (63 atoms, 6 steps) on 16 vCPUs (AMD EPYC), summing to 2.0 min.", "r²SCAN+rVV10 single point, 5 runs (63 atoms): from 39 s (3×3×3 k-mesh) to 74 s (4 k-points, spin-polarised) on 16 vCPUs (AMD EPYC), summing to 4.3 min.", "r²SCAN+rVV10 single point, 3 runs: from 7 s (8 atoms, 32 k-points) to 58 s (63 atoms, 4 k-points) on 4 vCPUs (AMD EPYC), summing to 78 s.", "Together these used 1.9 vCPU-hours.", "Its runs, timed or not, include those on the perfect crystal, but not any shared ones behind its element's energy."]}}